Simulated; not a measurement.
{"formula": "YFeGe2O7", "space_group": "C2/m", "property": "refractive index and optical absorption", "method": {"name": "r²SCAN+U by independent particles, moved to HSE06's gap, without excitons, local fields, phonons or spin–orbit coupling", "program": "dft", "known_error": "We have no test on magnets, and in our tests on 54 other crystals with direct gaps over 1.2 eV, it missed the refractive index measured below the gap by 3% on average."}, "notes": ["In a magnet one shift for all transitions is crude, and those within an ion's own shell, which colour many such crystals, are missing.", "The onsets share the error of HSE06's gap. In our tests on 44 magnetic insulators of 3d metals, HSE06 missed the measured gap, mostly an edge of absorption, by 0.7 eV on average, and was usually too wide.", "The remaining notes are on the crystal's structure and ground state.", "In our tests on oxides, the gap in r²SCAN with a U missed measured ones by 0.5 eV on average, and was about as often too wide as too narrow.", "r²SCAN+U can choose the wrong magnetic order, or give one to a crystal that really has none."], "values": {"refractive_index_at_long_wavelengths": 1.88, "electronic_permittivity": 3.53, "refractive_index_at_589_nm": 1.92, "refractive_index_at_589_nm_by_polarisation": {"at 55° from c": 1.89, "along b": 1.92, "at 28° from a": 1.95}, "birefringence_at_long_wavelengths": 0.05, "birefringence_at_589_nm": 0.056, "abbe_number": 31, "onset_of_direct_absorption_at_1_per_μm_eV": 4.22, "onset_above_band_gap_eV": 0.04, "onset_of_direct_absorption_at_10_per_μm_eV": 4.41, "direct_absorption_at_589_nm_per_μm": 0, "efficiency_of_an_ideal_solar_cell_0.5_μm_thick_by_direct_absorption_percent": 0.0}, "structure": {"cell": {"a": 10.761, "b": 8.515, "c": 6.712, "beta": 117.64}, "sites": [["Y", "4g", 0, 0.2112, 0], ["Fe", "4h", 0, 0.3029, 0.5], ["Ge", "4i", 0.2211, 0, 0.516], ["Ge", "4i", 0.3006, 0, 0.0707], ["O", "4i", 0.1303, 0, 0.0297], ["O", "4i", 0.3167, 0, 0.8142], ["O", "4i", 0.3682, 0, 0.4648], ["O", "8j", 0.1122, 0.3217, 0.8297], ["O", "8j", 0.1125, 0.1649, 0.4036]], "relaxed_in": "r²SCAN+U (U = 2.5 eV on Fe)", "starting_structure": "a measured one from the Crystallography Open Database"}, "ground_state": {"method": "r²SCAN+U", "program": "dft", "energy_above_hull_meV_per_atom": 24, "magnetic_order": "antiferromagnetic"}, "notes_on_the_results": {"notes": ["Every transition is moved up by 1.12 eV, which makes the least direct gap 4.21 eV, as in HSE06. The band gap in HSE06 is 4.18 eV, and without phonons nothing is absorbed between the two.", "The transition across r²SCAN+U's least direct gap is weak: its Kane energy 2|p|²/m is 0.02 eV, as a mean over polarisations. That is summed over the 2 transitions within about 0.03 eV of the lowest. No transition at that point up to 3.0 eV higher has a mean Kane energy of 1 eV.", "The polarisations' onsets lie close together: their spread, from where one reaches 1 per μm to where all do, is 0.04 eV.", "Up to 11 eV, the mean ε₂, smoothed, has peaks of 3.2 at 8.8 eV and 3.2 at 9.5 eV.", "The remaining notes are on the crystal's structure and ground state.", "The crystal's relaxation began in space group P2_1/m with 44 atoms in the primitive cell, and ended within 0.03 Å of the higher symmetry of space group C2/m."]}, "run_times": {"this_property": ["HSE06 single point with band energies (44 atoms, 15 k-points, bands at 6 k-points, spin-polarised): 94 s on 32 vCPUs (AMD EPYC).", "r²SCAN+U single point with independent-particle optics, 2 runs (44 atoms, 75 k-points, spin-polarised): 59 s (1 k-point for the optics, 106 empty bands) and 59 min (162 empty bands) on 16 vCPUs (AMD EPYC).", "Together these used 17 vCPU-hours."]}}